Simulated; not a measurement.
{"formula": "PtIn8O8", "space_group": "Fm-3m", "property": "refractive index and optical absorption", "method": {"name": "r²SCAN by independent particles, moved to HSE06's gap, without excitons, local fields, phonons or spin–orbit coupling", "program": "dft", "known_error": "In our tests on 54 crystals with direct gaps over 1.2 eV, it missed the refractive index measured below the gap by 3% on average, while Abbe numbers were about a quarter too high, and absorption near the edge was often only half the measured."}, "notes": ["The onsets share the error of HSE06's gap. We have no test on such crystals, and in our tests on nine compounds of Pd, Pt or Ir without moments, none an oxide, fluoride or chloride, HSE06 missed the measured gap by 0.3 eV on average, either way.", "The remaining notes are on the crystal's structure and ground state.", "The gap of an oxide of Zn, Cd, In or tetravalent Sn in r²SCAN is often half the real one."], "caution": "Some of these results are doubtful; see the notes after them.", "values": {"refractive_index_at_long_wavelengths": 2.53, "electronic_permittivity": 6.41, "refractive_index_at_589_nm": 2.86, "abbe_number": null, "onset_of_direct_absorption_at_1_per_μm_eV": 1.78, "onset_above_band_gap_eV": 0.02, "onset_of_direct_absorption_at_10_per_μm_eV": 2.81, "direct_absorption_at_589_nm_per_μm": 4.8, "efficiency_of_an_ideal_solar_cell_0.5_μm_thick_by_direct_absorption_percent": 26.7}, "structure": {"cell": {"a": 10.257}, "sites": [["Pt", "4a", 0, 0, 0], ["In", "8c", 0.25, 0.25, 0.25], ["In", "24e", 0.2559, 0, 0], ["O", "32f", 0.3662, 0.3662, 0.3662]], "relaxed_in": "r²SCAN", "starting_structure": "a guess, made by putting other elements into another crystal's structure, and relaxing or resizing it with learned potentials"}, "ground_state": {"method": "r²SCAN", "program": "dft", "energy_above_hull_meV_per_atom": 0, "magnetic_order": "none"}, "notes_on_the_results": {"notes": ["Every transition is moved up by 0.59 eV, which makes the least direct gap 1.76 eV, as in HSE06. That is also its band gap, to within 0.02 eV.", "The transition across r²SCAN's least direct gap, at Γ, is allowed: its Kane energy 2|p|²/m is 7.40 eV, as a mean over polarisations. That is summed over the 3 transitions within about 0.03 eV of the lowest.", "Up to 9 eV, the mean ε₂, smoothed, has peaks of 8.1 at 3.6 eV, 7.6 at 4.3 eV, 4.8 at 5.9 eV and 6.0 at 7.1 eV.", "Light of 589 nm lies above the direct gap, so the index there is the real part of a complex one, which we haven't tested and which can change fast with the wavelength. The index rises by 0.0607 from 656 to 486 nm, for an Abbe number of 30.6, which doesn't count, since the crystal absorbs at or near those wavelengths.", "Sunlight (AM1.5G) offers 20.8 mA/cm² above the band gap of 1.76 eV, of which a film 500 nm thick on a mirror, with no reflection at its front, absorbs 19.9. With only the radiative loss of a perfect absorber with that gap, a film's efficiency would be 26.7%.", "Spin–orbit coupling, which is left out, narrows the least direct gap by 0.10 eV, and may move the onsets by as much."]}, "run_times": {"this_property": ["HSE06 single point with band energies (17 atoms, 4×4×4 k-mesh, bands at 1 k-point): 42 s on 16 vCPUs (AMD EPYC).", "r²SCAN single point with independent-particle optics, 2 runs (17 atoms, 4×4×4 k-mesh): 11 s (1 k-point for the optics, 28 empty bands) and 1.9 min (61 empty bands) on 4 vCPUs (AMD EPYC).", "Together these used 20 vCPU-minutes."]}}